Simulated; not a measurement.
{"formula": "Ti2FeNiRh2Al2", "space_group": "P-4m2", "property": "orbital make-up of the electronic states", "method": {"name": "r²SCAN, with Löwdin's projections of the states", "program": "our DFT code", "known_error": "In our tests on 61 crystals, our DFT code and VASP agreed within 0.05 eV on a centre and 1 point on a share nine times in ten, but another choice of orbitals often changes a share by 10 to 60% of itself, and typically moves a centre by 0.1 eV, or by 0.3 for an early metal's d and 0.7 for a metal's p."}, "notes": ["Our DFT code projects the states on free atoms' orbitals, made orthogonal by Löwdin's method, and our own script averages over energy, so counts and shares are approximate.", "A shell's centre is the mean energy of the middle 80% of its filled states, over all its element's atoms, and its marks are the means around their 10% and 90% points. Its count includes its share of the bonds, so a formally empty shell has one too.", "Energies are from the Fermi level, and states are counted down to −12 eV, or −17 for Ti 3d and Al 3p. A shell may have gaps between its marks, so its centre is a mean and needn't be a level. Weight in a distant band can pull a mark far out, and the centre too.", "Densities of states are of both spins, and are converged to about 5%, except beside narrow peaks and in dips. Those at the Fermi level are averaged over about 0.1 eV, so beside a steep edge they take in its tail.", "The rest of the states lies in shells that aren't named, such as most elements' outer s, or in no orbital, as between the atoms. Most metals' empty p shells aren't projected on, so their neighbours' counts and shares take in part of that weight.", "The remaining notes are on the crystal's structure and ground state.", "r²SCAN puts the magnetic metals Cr, Fe and Co too low in energy beside many of their compounds, so one that has been made can seem unstable, most of all where that element is among its competing phases.", "r²SCAN can give a metal moments that are too large, or that the real one lacks, and can choose the wrong order."], "structure": {"cell": {"a": 4.235, "c": 5.917}, "sites": [["Ti", "2g", 0, 0.5, 0.2452], ["Fe", "1a", 0, 0, 0], ["Ni", "1c", 0.5, 0.5, 0.5], ["Rh", "1b", 0.5, 0.5, 0], ["Rh", "1d", 0, 0, 0.5], ["Al", "2g", 0, 0.5, 0.7497]], "relaxed_in": "r²SCAN", "starting_structure": "a calculated one from the Open Quantum Materials Database"}, "values": {"filled_shells": {"Ti 3d": {"electrons_per_atom": 2.8, "centre_eV": -2.68, "lower_mark_eV": -5.3, "upper_mark_eV": -0.8}, "Fe 3d": {"electrons_per_atom": 7.0, "centre_eV": -1.76, "lower_mark_eV": -3.8, "upper_mark_eV": -0.8}, "Ni 3d": {"electrons_per_atom": 8.9, "centre_eV": -2.32, "lower_mark_eV": -3.8, "upper_mark_eV": -1.1}, "Rh 4d": {"electrons_per_atom": 8.4, "centre_eV": -3.58, "lower_mark_eV": -5.1, "upper_mark_eV": -1.7}, "Al 3p": {"electrons_per_atom": 2.5, "centre_eV": -3.65, "lower_mark_eV": -6.0, "upper_mark_eV": -1.0}}, "states_at_the_fermi_level_per_eV_per_atom": 0.47, "mean_states_per_eV_per_atom_in_ranges_from_the_fermi_level": {"−1.5 to 0 eV": 0.67, "−0.3 to 0 eV": 0.52, "0 to 0.3 eV": 0.5, "0 to 1.5 eV": 0.69}, "shares_at_the_fermi_level_percent": {"Ti 3d": 24, "Rh 4d": 21, "Ni 3d": 19, "Fe 3d": 14, "Al 3p": 13, "the rest": 8}, "states_at_the_fermi_level_per_eV_per_atom_of_its_element": {"Ti 3d": 0.46, "Fe 3d": 0.55, "Ni 3d": 0.72, "Rh 4d": 0.39, "Al 3p": 0.25}}, "ground_state": {"method": "r²SCAN", "program": "our DFT code", "energy_above_hull_meV_per_atom": 13, "magnetic_order": "antiferromagnetic"}, "notes_on_the_results": {"notes": ["Within 1.5 eV of the Fermi level the density of states, per eV and atom and averaged over about 0.1 eV, is highest (1.52) at the upper end of that range. Within 1.5 eV of the Fermi level it is lowest (0.18) at −0.60 eV."]}, "run_times": {"this_property": ["Our DFT code, r²SCAN single point with density of states, 2 runs (16 atoms, 12×12×12 k-mesh for the density of states, spin-polarised): 2.5 min (7×7×7 k-mesh) and 6.1 min (10×10×10 k-mesh) on 16 vCPUs (AMD EPYC)."]}}